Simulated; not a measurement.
{"formula": "RbBeF3", "space_group": "P2_12_12_1", "property": "Pockels effect", "method": {"name": "r²SCAN perturbation theory for χ⁽²⁾, the Raman tensors, the Born charges and the vibrations at Γ, in a clamped cell at 0 K and at low optical frequency", "program": "The DFT code, with our own scripts for combining those by Veithen, Gonze and Ghosez's formula", "known_error": "The error of these figures isn't known, since our tests against measurement counted no such run."}, "notes": ["The remaining notes are on the crystal's structure and ground state.", "The gap of a halide in r²SCAN is typically 25 to 35% too narrow, by our tests."], "caution": "Some of these results are doubtful; see the notes after them.", "values": {"largest_r_pm_per_V": null, "largest_n3r_pm_per_V": null, "largest_n3r_over_the_permittivity_along_the_field_pm_per_V": null}, "structure": {"cell": {"a": 4.612, "b": 5.71, "c": 12.288}, "sites": [["Rb", "4a", 0.2285, 0.1934, 0.3577], ["Be", "4a", 0.1679, 0.7869, 0.57], ["F", "4a", 0.1705, 0.2761, 0.9593], ["F", "4a", 0.2312, 0.6016, 0.6546], ["F", "4a", 0.237, 0.0366, 0.6018]], "relaxed_in": "r²SCAN", "starting_structure": "a calculated one from the Materials Cloud three-dimensional crystals database, as copied in the data set Massive Atomic Diversity"}, "ground_state": {"method": "r²SCAN", "program": "dft", "energy_above_hull_meV_per_atom": 0, "magnetic_order": "none"}, "notes_on_the_results": {"notes": ["This run failed a check, so its figures are only in these notes, as calculated, and aren't given as values. A polar vibration, at 20 cm⁻¹, is too near zero to tell whether the crystal would distort, since for such a vibration a real frequency under 24 cm⁻¹ can't be told from an imaginary one. That vibration's kinetic energy is 51% Rb and 44% F. The polar vibrations' springs are so weak, above all that of the one at 20 cm⁻¹, that an error of 0.06 eV/Å² in the force constants could change the result by more than a quarter.", "The electrons' response keeps r²SCAN's own gap, which is about 7.8 eV on its k-mesh, though a mesh can miss the band edges. The cell is clamped, as above its acoustic resonances, so the part that a piezoelectric strain adds is left out.", "r in pm/V, with its electrons' and its ions' parts in brackets, and x, y and z along a, b and c: r₆₃ = +1.44 (+0.02, +1.42), r₅₂ = −0.17 (+0.02, −0.19), r₄₁ = +0.01 (+0.02, 0.00), and symmetry gives the rest.", "The largest coefficient for any polarisation of the light and direction of the field is 1.44 pm/V, for light polarised at θ = 90° from z and φ = 45° from x, and a field along c. The clamped permittivity along that field is 18.7.", "Of that coefficient, taken as positive, the electrons give +0.02 pm/V and the ions +1.42. The ions' largest parts come from the vibrations at 20 cm⁻¹ (+1.22 pm/V, with its kinetic energy 51% on Rb and 44% on F) and 53 cm⁻¹ (+0.21 pm/V, with 75% on F and 21% on Rb). With the force constants stiffer by an assumed error of 0.06 eV/Å², the largest r would be about 0.67 pm/V. With them as much softer, it could change far more.", "The electrons' refractive index n at low frequency is 1.361 for light polarised along a, 1.359 along b and 1.356 along c. A field E changes the refractive index n by −n³rE/2.", "The product n³r reaches 3.62 pm/V, for about the same light and field as r.", "The ratio of n³r to the clamped permittivity along the field reaches 0.23 pm/V, for light polarised at θ = 89° from z and φ = 45° from x, and a field at θ = 56° from z and φ = −2° from x. There n is 1.360, the clamped permittivity is 8.87, and r is 0.80 pm/V, of which the electrons give +0.01 pm/V and the ions +0.79. The ions' largest parts come from the vibrations at 20 cm⁻¹ (+0.68 pm/V, with its kinetic energy 51% on Rb and 44% on F) and 53 cm⁻¹ (+0.12 pm/V, with 75% on F and 21% on Rb). With the force constants stiffer by an assumed error of 0.06 eV/Å², the r in the largest n³r over the permittivity would be about 0.37 pm/V. With them as much softer, it could change far more."]}, "run_times": {"this_property": ["r²SCAN DFPT Raman tensors and χ⁽²⁾ with their ground state (20 atoms, 24 k-points, 40-point k-mesh for the density and further k-points of its own for the field's response): 33 s on 16 vCPUs (AMD EPYC).", "r²SCAN DFPT Γ-point phonons, permittivity and Born charges with their ground state (20 atoms, 36 k-points, further k-points of its own for the field's response): 32 s on 16 vCPUs (AMD EPYC).", "Together these used 17 vCPU-minutes."]}}